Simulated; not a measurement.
{"formula": "NiTeO2", "space_group": "P1", "property": "effective masses", "method": {"name": "r²SCAN+U without spin–orbit coupling or phonons, as the bare bands' conductivity masses, averaged over each edge's carriers at 300 K", "program": "The DFT code and BoltzTraP2 26.3.1"}, "notes": ["A carrier's mass is the harmonic mean over directions.", "The distance to the next band is the least at one k-point, among the states within 0.1 eV of the edge.", "Spin–orbit coupling on its heavy atoms can change the masses markedly.", "The moments are held in their order, which a real crystal may have lost at 300 K. Another order, even of nearly the same energy, can halve or double a heavy mass.", "These masses can depend strongly on the U, and with the same U two codes differed by a quarter in one of our tests. Real carriers in such a crystal may hop as small polarons, which are left out.", "The remaining notes are on the crystal's structure and ground state.", "In our tests on oxides of divalent Mn or Ni, the gap in r²SCAN with a U was mostly too narrow, by up to 1.8 eV.", "r²SCAN+U can choose the wrong magnetic order, or give one to a crystal that really has none."], "caution": "Some of these results are doubtful; see the notes after them.", "values": {"electron_mass_mₑ": 4.2, "electron_masses_by_direction_mₑ": {"at 10° from [1−10]": 2.0, "at 9° from [111]": 7.4, "at 20° from the normal to the ab plane": 16}, "electron_density_of_states_mass_mₑ": 6.4, "effective_density_of_conduction_states_at_300_K_per_cm3": 4.1e+20, "distance_to_the_next_conduction_band_of_its_spin_eV": 0.17, "hole_mass_mₑ": 2.1, "hole_masses_by_direction_mₑ": {"at 7° from [1−11]": 1.6, "at 14° from [110]": 1.6, "at 13° from [1−1−1]": 6.6}, "hole_density_of_states_mass_mₑ": 2.3, "effective_density_of_valence_states_at_300_K_per_cm3": 8.8e+19, "distance_to_the_next_valence_band_of_its_spin_eV": 0.22}, "structure": {"cell": {"a": 4.835, "b": 5.254, "c": 5.589, "alpha": 71.31, "beta": 82.61, "gamma": 83.16}, "sites": [["Ni", "1a", 0, 0, 0], ["Ni", "1a", 0.0991, 0.7383, 0.5515], ["Te", "1a", 0.3073, 0.4176, 0.0974], ["Te", "1a", 0.6526, 0.0532, 0.652], ["O", "1a", 0.0189, 0.6035, 0.2592], ["O", "1a", 0.089, 0.3988, 0.8409], ["O", "1a", 0.1999, 0.0575, 0.2625], ["O", "1a", 0.3121, 0.8461, 0.7969]], "relaxed_in": "r²SCAN+U (U = 2.4 eV on Ni)", "starting_structure": "a calculated one from the Alexandria database"}, "ground_state": {"method": "r²SCAN+U", "program": "dft", "energy_above_hull_meV_per_atom": 215, "magnetic_order": "antiferromagnetic"}, "notes_on_the_results": {"notes": ["The magnetic cell is twice as large as the crystal's primitive cell. That folds the bands, so the next band can be the same one, brought from another wavevector.", "The remaining notes are on the crystal's structure and ground state.", "One compound that might be among its lowest competing phases, Ni₂₃Te₄₂ (from the Materials Project, space group P-1, with 65 atoms in its primitive cell), went uncalculated, so the energy above the hull may be too low."], "on_the_method": {"known_error": "We have no test on magnets or on bands as narrow as its electrons', whose masses depend strongly on the functional and the U, and whose real carriers often hop as small polarons."}}, "run_times": {"this_property": ["r²SCAN+U single point with band energies, 5 runs (16 atoms, 168 k-points, spin-polarised): from 60 s (bands at 289 k-points) to 2.0 min (bands at 320 k-points) on 16 vCPUs (AMD EPYC), summing to 6.9 min.", "BoltzTraP2, band interpolation and Boltzmann transport (16 atoms, 10 bands, 628 irreducible k-points): 12 s on 4 vCPUs (AMD EPYC).", "Together these used 1.8 vCPU-hours."]}}